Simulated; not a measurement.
{"formula": "CsBiBe2Cl8", "space_group": "R-3", "property": "spin–orbit splittings at the band edges", "method": {"name": "r²SCAN with spin–orbit coupling", "program": "dft", "known_error": "In our tests on 11 semiconductors with no atom heavier than tellurium, r²SCAN's split-off energies were typically 5% under the measured ones (in Carrier and Wei, arXiv:cond-mat/0403409), while its gaps are usually too narrow, and its spin splittings have had only one test against measurement (Sakano et al., arXiv:1205.3005)."}, "notes": ["The bands, and so the gap, were made self-consistent with spin–orbit coupling, with no atom moved.", "The crystal has an inversion, which with time reversal keeps every level twofold, so no band's spins are split.", "Coordinates of k are in the reciprocal axes of the conventional cell.", "The remaining notes are on the crystal's structure and ground state.", "Without spin–orbit coupling, the gap in r²SCAN+rVV10 of a compound of Pb, Bi or Po can be far wider than the real one, as it is in PbTe and Bi₂Te₃.", "With spin–orbit coupling a gap in r²SCAN+rVV10 is usually too narrow, so it needn't be nearer the real one than the gap without."], "caution": "The crystal's structure or ground state is in some doubt; see the notes after the results.", "structure": {"cell": {"a": 6.207, "c": 27.611}, "sites": [["Cs", "3a", 0, 0, 0], ["Bi", "3b", 0, 0, 0.5], ["Be", "6c", 0, 0, 0.2507], ["Cl", "6c", 0, 0, 0.3207], ["Cl", "18f", 0.0169, 0.3201, 0.7757]], "relaxed_in": "r²SCAN+rVV10", "starting_structure": "a calculated one from the Alexandria database"}, "values": {"r²SCAN_gap_without_the_coupling_eV": 3.93, "r²SCAN_gap_with_the_coupling_eV": 2.67, "valence_top_at": "zone-boundary point k = (0, 0, 1.5)", "conduction_bottom_at": "zone-boundary point k = (0, 0, 1.5)", "valence_spin_splitting_meV": 0, "valence_spin_splitting_coefficient_α_eV_Å": 0, "conduction_spin_splitting_meV": 0, "conduction_spin_splitting_coefficient_α_eV_Å": 0}, "ground_state": {"method": "r²SCAN+rVV10", "program": "dft", "energy_above_hull_meV_per_atom": 24, "magnetic_order": "none"}, "notes_on_the_results": {"notes": ["Without the coupling, the conduction edge at the zone-boundary point k = (0.5, 0, 0.5) has three levels within 377 meV. With it, the second pair of levels there lies 1.82 eV higher than the first, and the third 2.08 eV higher. The closest fit to one threefold level has a split-off energy of 1.93 eV. That doesn't count as a value, since levels so far apart may be unrelated, and fit by chance.", "Without the coupling, the valence edge isn't a threefold level that lies clear of the other bands, so it gets no split-off energy.", "The remaining notes are on the crystal's structure and ground state.", "The crystal's relaxation moved far from the starting structure."]}, "run_times": {"this_property": ["r²SCAN single point, 2 runs (12 atoms): 9 s (32 k-points) and 12 s (196 k-points) on 4 vCPUs (Intel Xeon).", "r²SCAN single point with band energies, 2 runs (12 atoms, 32 k-points): 9 s (bands at 15 k-points) and 12 s (bands at 51 k-points) on 4 vCPUs (Intel Xeon).", "r²SCAN single point with band energies (12 atoms, 32 k-points, bands at 63 k-points): 9 s on 16 vCPUs (Intel Xeon).", "r²SCAN+SOC single point with band energies (12 atoms, 32 k-points, with a search for the band edges over many further k-points): 5 s on 16 vCPUs (AMD EPYC).", "Together these used 6.5 vCPU-minutes."]}}